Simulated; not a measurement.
{"formula": "SiC", "space_group": "P6_3mc", "property": "point defect", "of": {"defect": "C vacancy", "site": ["C", "2a", 0, 0, 0.1874]}, "method": {"name": "HSE06 supercell at one k-point, with the atoms relaxed from where r²SCAN left them after a search in PBEsol, and corrected for its size, with r²SCAN's changes of energy in a larger supercell of 184 atoms", "program": "VASP 6.6.1, with our DFT code for the band gap and the permittivities, and pydefect 0.10.1 for the correction", "known_error": "Seven anion vacancies' levels were 0.5 eV from measured ones on average; those tests had no larger supercell and no relaxation in the hybrid."}, "notes": ["An element's sites are numbered in the order in which the structure lists them.", "The remaining notes are on the crystal's structure and ground state.", "A crystal with this formula and space group has been made, but this one began from another, predicted structure, and needn't have the same arrangement of atoms.", "The gap in r²SCAN is typically 20 to 30% too narrow, by our tests."], "caution": "Some of these results are doubtful; see the notes after them.", "structure": {"cell": {"a": 3.078, "c": 10.076}, "sites": [["Si", "2a", 0, 0, 0], ["Si", "2b", "1/3", "2/3", 0.2501], ["C", "2a", 0, 0, 0.1874], ["C", "2b", "1/3", "2/3", 0.4381]], "relaxed_in": "r²SCAN", "starting_structure": "a calculated one from the Alexandria database"}, "values": {"host_band_gap_eV": 3.14, "stable_charges": [2, 1, 0, -2], "further_charges_may_be_stable": true, "transition_levels": [{"charges": "+2/+1", "above_valence_band_eV": 1.66, "below_conduction_band_eV": 1.48}, {"charges": "+1/0", "above_valence_band_eV": 1.76, "below_conduction_band_eV": 1.38}, {"charges": "0/-2", "above_valence_band_eV": 2.75, "below_conduction_band_eV": 0.39}], "capture_of_a_carrier": {"charge_before": 1, "captures": "hole", "zero_phonon_line_eV": 1.66, "relaxation_energy_eV": 0.62, "mean_phonon_energy_meV": 60, "huang_rhys_factor": 10.3, "classical_barrier_to_nonradiative_capture_eV": 0.44, "emission_peak_if_radiative_eV": 1.04, "emission_width_at_300_K_eV": 0.5}}, "ground_state": {"method": "r²SCAN", "program": "our DFT code", "energy_above_hull_meV_per_atom": 0, "magnetic_order": "none"}, "notes_on_the_results": {"notes": ["Charges from +4 to −2 were calculated, in a supercell of 96 atoms whose images lie 10.1 Å apart. There, at one mean-value k-point, away from Γ, VASP relaxed 36 defect structures with PBEsol, and then, with r²SCAN, the best at each charge that the defect held. A relaxation stops, often at its first step in the second functional, once it is predicted to gain under 4 meV more in the first or 8 meV in the second, and that gain is counted. One that runs out of steps may have up to 50 meV left. The size correction (after Kumagai and Oba) uses a static permittivity of 9.8 to 10.4 by axis. Each of two sites of C had its own search through the charges. The numbers here are for the site C1, on which the defect costs least in r²SCAN, to within 0.1 eV, in mid-gap.", "VASP then relaxed the perfect cell and five of the defect's structures in HSE06, on the same lattice. The perfect cell's atoms hardly moved. The valence-band top is the perfect cell's highest level, moved by r²SCAN's step from its k-point to the true top, and the gap of 3.1 eV is HSE06's by our DFT code.", "With r²SCAN, VASP also relaxed the states that are stable or nearly so in a larger supercell, of 184 atoms whose images lie 13.0 Å apart, and corrected them likewise. That changed their energies by −0.03 eV at +2, +0.03 eV at +1, +0.08 eV at 0, +0.06 eV at −1 and −0.03 eV at −2. HSE06 wasn't run in that cell, and its energies at those charges are given the same changes.", "As the Fermi level rises through the gap, the defect's charge goes from +2 to +1, then 0, then −2. (+2/+1) lies 1.66 eV above the valence-band top and 1.48 eV below the conduction-band bottom. (+1/0) lies 1.76 eV above the valence-band top and 1.38 eV below the conduction-band bottom. (0/−2) lies 2.75 eV above the valence-band top and 0.39 eV below the conduction-band bottom. It takes more than one electron at once, but there the charge −1 lies 0.04 eV higher, so near that a negative U isn't shown.", "Counting from the valence-band top, the study from r²SCAN's energies, in the same gap, has (+2/+1) at 1.68 eV; (+1/0) at 1.93 eV; (0/−1) at 2.79 eV; (−1/−2) at 2.81 eV.", "At a charge of +2, its 4 nearest Si (at first 1.89 Å away) move about 0.15 Å outwards. At a charge of +1, with one unpaired electron and 55% of the atoms' spin on four Si, its 4 nearest Si (at first 1.89 Å away) move about 0.05 Å outwards. At a charge of 0, its 4 nearest Si (at first 1.89 Å away) move about 0.05 Å inwards. At a charge of −2, its 4 nearest Si (at first 1.89 Å away) move by up to 0.6 Å inwards.", "The defect's own relaxation in HSE06 gained 0.00 eV at +2, 0.01 eV at +1, 0.00 eV at 0, 0.00 eV at −1 and 0.00 eV at −2.", "At a charge of +1 the defect can capture a hole from the valence-band top, which frees 1.66 eV. The atoms then move, by 1.6 amu^½ Å in mass-weighted distance, and give 0.62 eV to phonons, so the emission peaks at 1.04 eV. Of that relaxation, 0.11 eV is the correction for the cell's size, mostly for the ions' polarisation beyond it. The motion and its forces are only those within the cell. By the forces that set off that motion, the phonons' mean energy is 60 meV, and so the Huang–Rhys factor is 10. That makes the band 0.45 eV wide at half its height in the cold, and 0.50 eV at 300 K. The two states' parabolas cross 0.44 eV up, which is the classical barrier to capture without light. Any error in HSE06's gap passes into these energies. Stiff modes rule the phonons' mean energy, so the Huang–Rhys factor is a lower bound. In our one test, HSE06 put the emission of C in GaN 0.6 eV too low.", "The levels on the other site are only for information, and are from r²SCAN's energies in the first supercell, counted from HSE06's valence-band top. On C2 it costs 0.08 eV more in mid-gap, and has (+2/+1) at 1.64 eV; (+1/0) at 1.93 eV; (0/−1) at 2.73 eV; (−1/−2) at 2.91 eV.", "The charge +1 is stable by only 0.05 eV, which is within this method's error, so it may not be stable at all. HSE06 often makes so wide a gap too narrow, by a few tenths of an eV or, in the widest, by over 2 eV, so levels may lie further from one edge or both than is given, and one just inside the true gap may be missed.", "The remaining notes are on the crystal's structure and ground state.", "Another structure of this formula is level with the crystal within the error of its estimate. The estimate rests on a stored DFT result in VASP's r²SCAN, shifted by a fit to the scale of our DFT code's r²SCAN. Only the shift depends on a structure that a learned potential relaxed."]}, "run_times": {"this_property": ["Our DFT code, r²SCAN single point (8 atoms, 192 k-points): 10 s on 4 vCPUs (Intel Xeon).", "Our DFT code, HSE06 single point with band energies (8 atoms, 192 k-points, bands at 2 k-points): 10 s on 16 vCPUs (Intel Xeon).", "Our DFT code, r²SCAN single point with band energies (8 atoms, 300 k-points, bands at 4 k-points): 7 s on 4 vCPUs (Intel Xeon).", "Our DFT code, r²SCAN DFPT Γ-point phonons, permittivity and Born charges with their ground state (8 atoms, 192 k-points, 192-point k-mesh for the density and further k-points of its own for the field's response): 13 s on 16 vCPUs (Intel Xeon).", "pydefect, finite-size charge corrections, 48 runs: 2 to 3 s each on 4 vCPUs (AMD EPYC), summing to 1.8 min.", "Its runs, timed or not, include those on the perfect crystal, and the semilocal search for the defect's structures."]}}